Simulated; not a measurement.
{"material": "TaPt₂ on GaN(0001)", "family": "contacts to nitride semiconductors", "design": {"semiconductor": "GaN", "face": "(0001)", "contact": "TaPt2"}, "name": "TaPt₂ on GaN(0001)", "semiconductor": "GaN", "semiconductor_face": "(0001)", "contact": "TaPt2", "contact_structure": "relaxed from COD 1523693", "contact_space_group": "Cmcm", "spin": "none, so any magnetic order is left out", "terminating_element": null, "segregated_element": null, "method": "Periodic cells of alternating semiconductor and contact, each with two interfaces and its own orientation of the contact, which takes the strain. The learned potential PET-MAD chose each cell's endings and arrangement. Our DFT code then relaxed all but the semiconductor's middle in r²SCAN (PAW, 480 eV). A barrier joins r²SCAN's Fermi level to the bulk's HSE06 band edges through the electrostatic potential in that middle, with spin–orbit coupling in the valence edge. It is the named face's, and the interface energy is the mean of that face's and the opposite one's. The interface energy is against the bulk semiconductor and the strained contact, whose strain energy is the learned potential's, at the chemical potentials given, which are in the middle of any range that is left free, and against the pure element for any added atoms. That with no reservoir has each cell at the potentials that favour it least, of those that the two crystals allow. A relaxation has settled once its forces are under 0.12 eV/Å and the next step promises under 0.03 eV, or once they are under 0.35 eV/Å and two steps have gained under 0.03 eV.", "check_against_measurements": {"summary": "This method failed its comparison with measurements on such contacts. Against published electron barriers of 13 contacts on GaN and AlN, it was 1.16 eV off (root mean square), though studies of n-type and p-type layers differ by more than that among themselves. Within one study, the difference between two contacts was 1.00 eV off, which is worse than the 0.42 eV of predicting none. AlGaN₂, BN, most compounds and interface energies are unchecked. That comparison came before the search was made to favour stoichiometric faces, and a rerun of most of its cases was still worse than predicting none. The calculated gaps of GaN and AlN are 3.15 and 5.61 eV, against a measured 3.43 (Liu et al., MRS Proceedings) and 6.02 (Physical Review B 82, 075208, 2010). So these values are this method's, and aren't known to be a real contact's.", "properties": {}}, "notes": ["with one cell, the barrier is that of the arrangement found, and another search could give a different one", "on this polar face the barrier is rough, as the potential's slope in the semiconductor's middle is followed in a straight line to the face", "every interface is clean and at 0 K; the search lets the outer 3 to 4 Å of each crystal mix, which for a reactive metal can take up most or all of the contact, as that may be only 11 Å thick", "the search is short and can miss the lowest arrangement, and the barriers have no image lowering or band bending", "the k-mesh is shifted to leave out the zone's centre, so states at a band's very edge aren't sampled; a negative barrier means that the Fermi level lies in the band, and its size is rough", "VASP supplied the band edges' small steps from the k-mesh to the true extrema, and the spin–orbit shift", "in choosing the cells, any more or less N than a stoichiometric face has was priced at whichever end of the semiconductor's range of chemical potentials favours it least", "the search could add or remove outer atoms, so the element that meets the contact needn't be the one that usually ends this face"], "electron_barrier_eV": 0.84, "hole_barrier_eV": 2.32, "hse06_band_gap_eV": 3.15, "interface_energy_J_per_m2": 1.72, "interface_energy_with_no_reservoir_J_per_m2": 1.88, "values_are": "means over the cells", "cells_without_a_result": 0, "barrier_standard_error_eV": 0.27, "barrier_standard_error_is": "from the 0.27 eV by which such a contact's cells usually scatter", "chemical_potentials_against_the_elements_eV": {"Ga": -0.65, "N": -0.65, "Ta": -1.23, "Pt": -0.61}, "cells": [{"contact_face": "(001)", "contact_strains_percent": [1.3, 0.0], "area_angstrom2": 61.6, "formula": "Ga62N63Pt43Ta21", "electron_barrier_eV": 0.84, "hole_barrier_eV": 2.32, "interface_energy_J_per_m2": 1.72, "rough_electron_barrier_at_the_opposite_face_eV": 1.4, "k_mesh": [4, 4, 1], "largest_force_eV_per_angstrom": 0.117, "relaxation_settled": true, "thickest_mixed_layer_angstrom": 0.1, "contact_atoms": 64, "contact_atoms_over_3.6_angstrom_from_the_semiconductors": 45, "structure_from_the_learned_potential": {"lattice_angstrom": [[-1.594, 8.284, 0.0], [-6.377, -5.523, 0.0], [-2.234, 2.492, 40.231]], "species": ["Pt", "Pt", "Ta", "Ta", "Pt", "Pt", "Ta", "Pt", "Pt", "Pt", "Pt", "Pt", "Pt", "Pt", "Ta", "Ta", "Pt", "Ta", "N", "N", "N", "N", "N", "N", "N", "Ga", "Ga", "Ga", "Ga", "Ga", "Ga", "Ga", "N", "N", "N", "N", "N", "N", "N", "Ga", "Ga", "Ga", "Ga", "Ga", "Ga", "Ga", "N", "N", "N", "N", "N", "N", "N", "Ga", "Ga", "Ga", "Ga", "Ga", "Ga", "Ga", "N", "N", "N", "N", "N", "N", "N", "Ga", "Ga", "Ga", "Ga", "Ga", "Ga", "Ga", "N", "N", "N", "N", "N", "N", "N", "Ga", "Ga", "Ga", "Ga", "Ga", "Ga", "Ga", "N", "N", "N", "N", "N", "N", "N", "Ga", "Ga", "Ga", "Ga", "Ga", "Ga", "Ga", "N", "N", "N", "N", "N", "N", "N", "Ga", "Ga", "Ga", "Ga", "Ga", "Ga", "Ga", "N", "N", "N", "N", "N", "N", "N", "Ga", "Ga", "Ga", "Ga", "Ga", "Ga", "Ga", "N", "N", "N", "N", "N", "N", "Ta", "Ga", "Ga", "Ga", "Ga", "Ga", "Ga", "N", "Ta", "Pt", "Pt", "Pt", "Pt", "Pt", "Pt", "Pt", "Ta", "Ta", "Pt", "Pt", "Ta", "Pt", "Pt", "Ta", "Pt", "Pt", "Ta", "Ta", "Ta", "Pt", "Pt", "Pt", "Pt", "Pt", "Pt", "Ta", "Ta", "Ta", "Pt", "Pt", "Pt", "Pt", "Pt", "Pt", "Ta", "Ta", "Ta", "Pt", "Pt", "Pt", "Pt", "Pt", "Pt"], "cartesian_positions_angstrom": [[-7.458, 2.617, -15.316], [-2.184, 0.903, -15.264], [-3.209, 6.293, -15.251], [-6.401, -2.855, -15.256], [-6.903, -0.003, -15.258], [-4.26, -1.112, -15.128], [-4.811, 1.719, -15.086], [-2.6, 3.586, -15.148], [-5.307, 4.487, -14.992], [-1.524, -0.649, -13.092], [-6.367, -1.404, -13.044], [-5.953, -4.169, -13.042], [-4.034, 0.412, -12.836], [-2.822, 4.978, -12.802], [-2.108, 2.356, -12.719], [-3.84, -2.426, -12.638], [-4.92, 3.038, -12.69], [-6.99, 1.264, -12.541], [-7.859, 2.64, -10.793], [-6.458, 0.114, -10.78], [-4.661, -2.688, -10.744], [-1.644, 2.67, -10.746], [-3.202, 5.488, -10.679], [-3.222, 0.033, -10.636], [-4.785, 2.782, -10.538], [-6.306, -3.724, -10.241], [-1.59, -0.917, -10.153], [-4.83, -0.839, -10.097], [-1.598, 4.572, -10.125], [-4.743, 4.596, -9.954], [-3.23, 1.813, -9.958], [-6.334, 1.884, -9.868], [-6.358, -3.692, -8.223], [-1.589, -0.917, -8.154], [-4.814, -0.91, -8.131], [-1.583, 4.589, -8.15], [-4.777, 4.613, -8.036], [-3.186, 1.842, -8.037], [-6.37, 1.842, -7.984], [-4.802, -2.754, -7.483], [-1.562, 2.754, -7.491], [-3.192, -0.023, -7.471], [-3.161, 5.537, -7.467], [-0.026, 0.023, -7.467], [-6.389, -0.022, -7.432], [-4.763, 2.776, -7.386], [-4.79, -2.759, -5.527], [-6.381, -0.005, -5.496], [-3.189, -0.01, -5.518], [-4.777, 2.764, -5.464], [-0.008, 0.012, -5.518], [-1.582, 2.759, -5.532], [-3.177, 5.526, -5.516], [-6.374, -3.677, -4.862], [-1.595, 4.594, -4.863], [-4.782, -0.923, -4.864], [-6.384, 1.843, -4.864], [-1.593, -0.919, -4.865], [-3.175, 1.834, -4.868], [-4.781, 4.616, -4.867], [-6.377, -3.682, -2.917], [-1.594, 4.602, -2.917], [-4.783, -0.92, -2.917], [-6.377, 1.841, -2.917], [-1.594, -0.92, -2.917], [-3.188, 1.841, -2.917], [-4.783, 4.602, -2.917], [-4.783, -2.761, -2.277], [-6.377, 0.0, -2.277], [-3.188, 0.0, -2.277], [-4.783, 2.761, -2.277], [0.0, 0.0, -2.277], [-1.594, 2.761, -2.277], [-3.188, 5.522, -2.277], [-4.783, -2.761, -0.32], [-6.377, 0.0, -0.32], [-3.188, 0.0, -0.32], [-4.783, 2.761, -0.32], [0.0, 0.0, -0.32], [-1.594, 2.761, -0.32], [-3.188, 5.522, -0.32], [-6.377, -3.682, 0.32], [-1.594, 4.602, 0.32], [-4.783, -0.92, 0.32], [-6.377, 1.841, 0.32], [-1.594, -0.92, 0.32], [-3.188, 1.841, 0.32], [-4.783, 4.602, 0.32], [-6.377, -3.682, 2.277], [-1.594, 4.602, 2.277], [-4.783, -0.92, 2.277], [-6.377, 1.841, 2.277], [-1.594, -0.92, 2.277], [-3.188, 1.841, 2.277], [-4.783, 4.602, 2.277], [-4.783, -2.761, 2.917], [-6.377, 0.0, 2.917], [-3.188, 0.0, 2.917], [-4.783, 2.761, 2.917], [0.0, 0.0, 2.917], [-1.594, 2.761, 2.917], [-3.188, 5.522, 2.917], [-4.785, -2.754, 4.879], [-6.377, -0.002, 4.88], [-3.193, -0.001, 4.878], [-4.788, 2.756, 4.88], [0.002, -0.002, 4.879], [-1.595, 2.762, 4.878], [-3.183, 5.52, 4.882], [-6.377, -3.682, 5.497], [-1.585, 4.6, 5.51], [-4.786, -0.913, 5.515], [-6.381, 1.833, 5.51], [-1.597, -0.917, 5.496], [-3.187, 1.84, 5.499], [-4.786, 4.602, 5.484], [-1.599, -0.917, 7.455], [-6.374, -3.68, 7.457], [-3.189, 1.84, 7.461], [-4.789, 4.6, 7.449], [-4.794, -0.912, 7.494], [-1.581, 4.6, 7.486], [-6.38, 1.827, 7.486], [-6.38, 0.001, 8.153], [-3.187, 5.524, 8.026], [-4.783, 2.757, 8.047], [-4.788, -2.758, 8.057], [-0.006, 0.006, 8.085], [-1.593, 2.748, 8.096], [-3.187, 0.003, 8.101], [-3.208, 5.496, 10.0], [-0.01, 0.009, 10.02], [-3.186, 0.002, 10.046], [-4.785, 2.786, 10.039], [-1.592, 2.732, 10.041], [-4.745, -2.77, 10.048], [-4.766, 4.603, 10.791], [-1.586, -0.896, 10.756], [-3.169, 1.816, 10.796], [-6.392, -3.712, 10.802], [-6.424, 1.873, 10.83], [-1.606, 4.547, 10.783], [-4.747, -0.882, 10.847], [-6.383, 0.003, 10.189], [-6.568, 0.041, 13.295], [-2.731, 6.572, 13.086], [-6.068, -2.765, 13.134], [-7.033, 2.784, 13.127], [-2.224, 3.72, 13.08], [-4.357, 1.808, 13.119], [-3.896, -0.889, 13.218], [-4.91, 4.645, 13.275], [-1.757, 0.925, 13.332], [-3.027, 4.989, 15.42], [-6.774, -1.404, 15.542], [-7.325, 1.27, 15.536], [-4.54, 0.418, 15.582], [-2.51, 2.208, 15.511], [-2.013, -0.497, 15.531], [-6.082, -4.169, 15.556], [-5.19, 3.133, 15.613], [-4.114, -2.394, 15.655], [-6.582, 0.025, 17.922], [-1.793, 0.942, 17.892], [-4.968, 4.615, 17.935], [-3.93, -0.857, 17.93], [-7.114, 2.811, 17.926], [-2.332, 3.746, 17.852], [-4.438, 1.831, 17.932], [-6.046, -2.776, 17.931], [-2.85, 6.422, 17.854], [-3.841, 0.544, 20.284], [-5.446, -4.059, 20.321], [-2.244, 5.153, 20.255], [-6.398, 1.441, 20.32], [-1.607, 2.37, 20.216], [-3.194, -2.239, 20.259], [-5.876, -1.248, 20.311], [-1.09, -0.317, 20.218], [-4.282, 3.366, 20.296], [-6.461, 0.036, 22.686], [-1.668, 0.969, 22.617], [-4.886, 4.65, 22.661], [-3.914, -0.884, 22.626], [-7.078, 2.826, 22.704], [-2.302, 3.757, 22.586], [-4.412, 1.807, 22.643], [-6.002, -2.765, 22.741], [-2.838, 6.447, 22.603]]}, "structure_relaxed_in_r2scan": {"lattice_angstrom": [[-1.594, 8.284, 0.0], [-6.377, -5.523, 0.0], [-3.077, 2.256, 40.297]], "species": ["Pt", "Pt", "Ta", "Ta", "Pt", "Pt", "Ta", "Pt", "Pt", "Pt", "Pt", "Pt", "Pt", "Pt", "Ta", "Ta", "Pt", "Ta", "N", "N", "N", "N", "N", "N", "N", "Ga", "Ga", "Ga", "Ga", "Ga", "Ga", "Ga", "N", "N", "N", "N", "N", "N", "N", "Ga", "Ga", "Ga", "Ga", "Ga", "Ga", "Ga", "N", "N", "N", "N", "N", "N", "N", "Ga", "Ga", "Ga", "Ga", "Ga", "Ga", "Ga", "N", "N", "N", "N", "N", "N", "N", "Ga", "Ga", "Ga", "Ga", "Ga", "Ga", "Ga", "N", "N", "N", "N", "N", "N", "N", "Ga", "Ga", "Ga", "Ga", "Ga", "Ga", "Ga", "N", "N", "N", "N", "N", "N", "N", "Ga", "Ga", "Ga", "Ga", "Ga", "Ga", "Ga", "N", "N", "N", "N", "N", "N", "N", "Ga", "Ga", "Ga", "Ga", "Ga", "Ga", "Ga", "N", "N", "N", "N", "N", "N", "N", "Ga", "Ga", "Ga", "Ga", "Ga", "Ga", "Ga", "N", "N", "N", "N", "N", "N", "Ta", "Ga", "Ga", "Ga", "Ga", "Ga", "Ga", "N", "Ta", "Pt", "Pt", "Pt", "Pt", "Pt", "Pt", "Pt", "Ta", "Ta", "Pt", "Pt", "Ta", "Pt", "Pt", "Ta", "Pt", "Pt", "Ta", "Ta", "Ta", "Pt", "Pt", "Pt", "Pt", "Pt", "Pt", "Ta", "Ta", "Ta", "Pt", "Pt", "Pt", "Pt", "Pt", "Pt", "Ta", "Ta", "Ta", "Pt", "Pt", "Pt", "Pt", "Pt", "Pt"], "cartesian_positions_angstrom": [[-7.298, 2.708, -15.392], [-2.072, 0.962, -15.275], [-3.032, 6.381, -15.196], [-6.231, -2.793, -15.3], [-6.825, 0.067, -15.289], [-4.167, -1.047, -15.185], [-4.667, 1.822, -15.106], [-2.515, 3.62, -15.1], [-5.172, 4.581, -14.984], [-1.564, -0.609, -13.05], [-6.349, -1.346, -13.084], [-6.002, -4.133, -13.101], [-4.033, 0.494, -12.884], [-2.858, 4.998, -12.782], [-2.078, 2.397, -12.735], [-3.892, -2.394, -12.665], [-4.995, 3.064, -12.699], [-7.013, 1.287, -12.602], [-7.876, 2.635, -10.762], [-6.452, 0.124, -10.782], [-4.664, -2.691, -10.743], [-1.636, 2.697, -10.75], [-3.185, 5.477, -10.634], [-3.216, 0.024, -10.624], [-4.8, 2.786, -10.534], [-6.309, -3.736, -10.249], [-1.589, -0.93, -10.132], [-4.834, -0.838, -10.104], [-1.583, 4.59, -10.1], [-4.743, 4.6, -9.969], [-3.235, 1.82, -9.988], [-6.342, 1.878, -9.885], [-6.363, -3.691, -8.213], [-1.59, -0.918, -8.128], [-4.814, -0.911, -8.125], [-1.577, 4.59, -8.121], [-4.779, 4.614, -8.033], [-3.184, 1.846, -8.049], [-6.369, 1.839, -7.984], [-4.803, -2.755, -7.489], [-1.563, 2.751, -7.491], [-3.192, -0.017, -7.484], [-3.165, 5.534, -7.47], [-0.02, 0.02, -7.473], [-6.385, -0.018, -7.429], [-4.765, 2.775, -7.404], [-4.789, -2.758, -5.522], [-6.379, -0.004, -5.484], [-3.19, -0.009, -5.517], [-4.776, 2.765, -5.468], [-0.006, 0.013, -5.511], [-1.583, 2.758, -5.522], [-3.178, 5.525, -5.509], [-6.373, -3.677, -4.869], [-1.595, 4.595, -4.87], [-4.781, -0.923, -4.871], [-6.383, 1.845, -4.872], [-1.593, -0.919, -4.875], [-3.177, 1.834, -4.876], [-4.782, 4.614, -4.875], [-6.377, -3.682, -2.917], [-1.594, 4.602, -2.917], [-4.783, -0.92, -2.917], [-6.377, 1.841, -2.917], [-1.594, -0.92, -2.917], [-3.188, 1.841, -2.917], [-4.783, 4.602, -2.917], [-4.783, -2.761, -2.277], [-6.377, 0.0, -2.277], [-3.188, 0.0, -2.277], [-4.783, 2.761, -2.277], [0.0, 0.0, -2.277], [-1.594, 2.761, -2.277], [-3.188, 5.522, -2.277], [-4.783, -2.761, -0.32], [-6.377, 0.0, -0.32], [-3.188, 0.0, -0.32], [-4.783, 2.761, -0.32], [0.0, 0.0, -0.32], [-1.594, 2.761, -0.32], [-3.188, 5.522, -0.32], [-6.377, -3.682, 0.32], [-1.594, 4.602, 0.32], [-4.783, -0.92, 0.32], [-6.377, 1.841, 0.32], [-1.594, -0.92, 0.32], [-3.188, 1.841, 0.32], [-4.783, 4.602, 0.32], [-6.377, -3.682, 2.277], [-1.594, 4.602, 2.277], [-4.783, -0.92, 2.277], [-6.377, 1.841, 2.277], [-1.594, -0.92, 2.277], [-3.188, 1.841, 2.277], [-4.783, 4.602, 2.277], [-4.783, -2.761, 2.917], [-6.377, 0.0, 2.917], [-3.188, 0.0, 2.917], [-4.783, 2.761, 2.917], [0.0, 0.0, 2.917], [-1.594, 2.761, 2.917], [-3.188, 5.522, 2.917], [-4.778, -2.751, 4.872], [-6.369, 0.001, 4.872], [-3.188, 0.001, 4.874], [-4.784, 2.759, 4.871], [0.008, -0.0, 4.873], [-1.589, 2.763, 4.873], [-3.179, 5.524, 4.874], [-6.369, -3.68, 5.502], [-1.579, 4.604, 5.511], [-4.78, -0.912, 5.523], [-6.374, 1.835, 5.518], [-1.591, -0.913, 5.505], [-3.185, 1.842, 5.504], [-4.78, 4.603, 5.49], [-1.587, -0.906, 7.456], [-6.358, -3.678, 7.45], [-3.184, 1.844, 7.453], [-4.778, 4.603, 7.442], [-4.782, -0.908, 7.492], [-1.57, 4.609, 7.47], [-6.364, 1.829, 7.481], [-6.371, 0.004, 8.171], [-3.174, 5.53, 8.038], [-4.772, 2.759, 8.074], [-4.774, -2.754, 8.075], [0.015, 0.008, 8.107], [-1.582, 2.755, 8.093], [-3.176, 0.014, 8.126], [-3.186, 5.518, 9.988], [0.031, 0.012, 10.033], [-3.179, 0.019, 10.063], [-4.778, 2.802, 10.051], [-1.572, 2.744, 10.008], [-4.721, -2.77, 10.052], [-4.742, 4.616, 10.816], [-1.558, -0.891, 10.761], [-3.158, 1.854, 10.841], [-6.389, -3.695, 10.805], [-6.395, 1.863, 10.895], [-1.598, 4.543, 10.793], [-4.741, -0.88, 10.87], [-6.369, 0.001, 10.176], [-6.713, -0.019, 13.353], [-2.877, 6.498, 13.086], [-6.258, -2.821, 13.159], [-7.194, 2.718, 13.199], [-2.429, 3.671, 13.014], [-4.521, 1.718, 13.175], [-4.049, -0.997, 13.268], [-5.108, 4.59, 13.261], [-1.908, 0.868, 13.292], [-3.112, 4.947, 15.428], [-6.82, -1.447, 15.575], [-7.353, 1.217, 15.598], [-4.606, 0.395, 15.636], [-2.559, 2.17, 15.456], [-2.066, -0.538, 15.489], [-6.131, -4.203, 15.568], [-5.225, 3.125, 15.698], [-4.144, -2.44, 15.733], [-6.85, -0.053, 18.004], [-2.042, 0.875, 17.891], [-5.222, 4.544, 17.999], [-4.139, -0.892, 18.002], [-7.343, 2.762, 17.938], [-2.531, 3.688, 17.811], [-4.64, 1.767, 18.014], [-6.252, -2.841, 17.954], [-3.048, 6.355, 17.818], [-4.581, 0.379, 20.378], [-6.159, -4.225, 20.349], [-2.98, 4.988, 20.269], [-7.28, 1.252, 20.366], [-2.503, 2.162, 20.231], [-4.124, -2.438, 20.337], [-6.78, -1.446, 20.37], [-1.998, -0.53, 20.213], [-5.17, 3.174, 20.392], [-6.769, -0.048, 22.773], [-1.962, 0.88, 22.654], [-5.171, 4.575, 22.722], [-4.04, -0.926, 22.738], [-7.236, 2.786, 22.756], [-2.422, 3.711, 22.576], [-4.539, 1.759, 22.721], [-6.133, -2.806, 22.788], [-2.966, 6.395, 22.607]]}}], "notes_on_the_results": {"notes": ["the search could add or remove atoms at the chemical potentials given, as if from a reservoir, and the interface energy includes what that gained; had the two crystals been their only source, with pure elements left over, the same cells would give 1.88 J/m², or less if those elements reacted in turn"]}, "run_times": ["structure search with the learned potential PET-MAD (189 atoms): 1,125 s on 16 vCPUs (AMD EPYC).", "r²SCAN relaxation in our DFT code (189 atoms): 914 s on 16 vCPUs (AMD EPYC).", "r²SCAN single point in our DFT code (189 atoms): 2,946 s on 16 vCPUs (AMD EPYC)."]}